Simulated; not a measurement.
{"formula": "AgMnCr4Se8", "space_group": "F-43m", "property": "magnetic moments under pressure", "method": {"name": "r²SCAN, from cells of slightly less and more volume with the shape and atoms relaxed, at 0 K", "program": "dft", "known_error": "In our tests of r²SCAN on three strongly magnetic metals, the net moment's fall with pressure was within 12% of the measured one in two of them, but three times too small in YFe₂, and in 29 crystals whose d ln m/d ln V was 1 or more, another meta-GGA found no magnetic order in half, and typically differed by a factor of two in the rest."}, "notes": ["r²SCAN can give V, Cr or Mn moments that are too large, or that the real metal lacks, and may then make it far too soft. In one test, on ten metals in which a third or more of the atoms were of those elements and had at least 1 μB, three bulk moduli were 24 to 43% below the measured ones, and the rest within 18%.", "The remaining notes are on the crystal's structure and ground state.", "Without a U, r²SCAN can turn an insulating sulfide or selenide with moments into a metal, as r²SCAN did GaV₄S₈ in our tests, though most such metals had no gap in HSE06 either.", "r²SCAN can give a metal moments that are too large, or that the real one lacks, and can choose the wrong order."], "caution": "The crystal's structure or ground state is in some doubt; see the notes after the results.", "structure": {"cell": {"a": 10.662}, "sites": [["Ag", "4a", 0, 0, 0], ["Mn", "4c", 0.25, 0.25, 0.25], ["Cr", "16e", 0.6265, 0.6265, 0.6265], ["Se", "16e", 0.3853, 0.3853, 0.3853], ["Se", "16e", 0.8617, 0.8617, 0.8617]], "relaxed_in": "r²SCAN", "starting_structure": "a calculated one, made by putting other elements into a structure from the Materials Project or the Crystallography Open Database and relaxing it with the learned potential PET-OMat"}, "values": {"log_moment_slope_with_log_volume": 0.46, "hydrostatic_bulk_modulus_GPa": 73.1}, "ground_state": {"method": "r²SCAN", "program": "dft", "energy_above_hull_meV_per_atom": 0, "magnetic_order": "ferromagnetic"}, "notes_on_the_results": {"notes": ["With 2% less and more volume (steps of 0.02 in ln V), and the shape and atoms relaxed, in the same magnetic order, the pressure changes by +1.53 and −1.39 GPa, which is a bulk modulus of 73.1 GPa.", "The integral of the spin density's size, which is 1.41 μB per atom, changes by −0.91% when squeezed and by +0.92% when stretched, so d ln m/d ln V is 0.46. The net moment doesn't change.", "The remaining notes are on the crystal's structure and ground state.", "The Mn ions lie on a symmetry axis and, by a rough count from the net moment, may have their d level partly filled, and no run started from a Jahn–Teller distortion that alternates from ion to ion. So r²SCAN could have missed a gap that needs such a distortion, or an order of the orbitals or charges.", "The ground state's Fermi level lies about 0.4 eV below a gap of about 0.6 eV, with 1 hole between them for every 14 atoms."]}, "run_times": {"this_property": ["r²SCAN relaxation in a fixed cell, 3 runs (14 atoms, 7×7×7 k-mesh, spin-polarised): from 36 s to 47 s (both of those: 3 steps) on 16 vCPUs (AMD EPYC), summing to 2.1 min."]}}